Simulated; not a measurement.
{"formula": "SrRh2Sb", "space_group": "R-3m", "property": "orbital make-up of the electronic states", "method": {"name": "r²SCAN, with Löwdin's projections of the states", "program": "our DFT code", "known_error": "In our tests on 61 crystals, our DFT code and VASP agreed within 0.05 eV on a centre and 1 point on a share nine times in ten, but another choice of orbitals often changes a share by 10 to 60% of itself, and typically moves a centre by 0.1 eV, or by 0.3 for an early metal's d and 0.7 for a metal's p."}, "notes": ["Our DFT code projects the states on free atoms' orbitals, made orthogonal by Löwdin's method, and our own script averages over energy, so counts and shares are approximate.", "A shell's centre is the mean energy of the middle 80% of its filled states, over all its element's atoms, and its marks are the means around their 10% and 90% points. Its count includes its share of the bonds, so a formally empty shell has one too.", "Energies are from the Fermi level, and states are counted down to −12 eV, or −17 for Sb 5s and Sb 5p. A shell may have gaps between its marks, so its centre is a mean and needn't be a level. Weight in a distant band can pull a mark far out, and the centre too.", "Densities of states are of both spins, and are converged to about 5%, except beside narrow peaks and in dips. Those at the Fermi level are averaged over about 0.1 eV, so beside a steep edge they take in its tail.", "The rest of the states lies in shells that aren't named, such as most elements' outer s, or in no orbital, as between the atoms. Most metals' empty p shells aren't projected on, so their neighbours' counts and shares take in part of that weight.", "The empty d shell of Sr is projected on for the shares, and not for the counts.", "The d shell of Sr is wide enough to take in part of the neighbours' states, so its weight at the Fermi level can be too high.", "These states are calculated without spin–orbit coupling, which would split Sb 5p."], "values": {"filled_shells": {"Rh 4d": {"electrons_per_atom": 8.7, "centre_eV": -2.16, "lower_mark_eV": -4.4, "upper_mark_eV": -0.8}, "Sb 5s": {"electrons_per_atom": 1.6, "centre_eV": -10.41, "lower_mark_eV": -10.9, "upper_mark_eV": -6.5}, "Sb 5p": {"electrons_per_atom": 3.6, "centre_eV": -3.86, "lower_mark_eV": -5.5, "upper_mark_eV": -1.0}}, "states_at_the_fermi_level_per_eV_per_atom": 0.5, "mean_states_per_eV_per_atom_in_ranges_from_the_fermi_level": {"−1.5 to 0 eV": 1.2, "−0.3 to 0 eV": 0.35, "0 to 0.3 eV": 0.52, "0 to 1.5 eV": 0.47}, "shares_at_the_fermi_level_percent": {"Rh 4d": 54, "Sb 5p": 20, "Sr 4d": 12, "Sb 5s": 1, "the rest": 14}, "states_at_the_fermi_level_per_eV_per_atom_of_its_element": {"Sr 4d": 0.23, "Rh 4d": 0.54, "Sb 5s": 0.021, "Sb 5p": 0.4}}, "structure": {"cell": {"a": 4.497, "c": 15.854}, "sites": [["Sr", "3a", 0, 0, 0], ["Rh", "6c", 0, 0, 0.1954], ["Sb", "3b", 0, 0, 0.5]], "relaxed_in": "r²SCAN", "starting_structure": "a calculated one from the Alexandria database"}, "ground_state": {"method": "r²SCAN", "program": "our DFT code", "energy_above_hull_meV_per_atom": 53, "magnetic_order": "none"}, "notes_on_the_results": {"notes": ["Within 1.5 eV of the Fermi level the density of states, per eV and atom and averaged over about 0.1 eV, is highest (2.73) at −0.85 eV. It stays above half of that from −1.38 to −0.63 eV. Within 1.5 eV of the Fermi level it is lowest (0.22) at −0.40 eV."]}, "run_times": {"this_property": ["Our DFT code, r²SCAN single point with density of states, 2 runs (4 atoms, 9×9×9 k-mesh, 17×17×17 k-mesh for the density of states): 66 to 94 s each on 4 vCPUs (Intel Xeon).", "Of these, the runs added for the analysis of the shells (methods run: r²SCAN) used 4.4 vCPU-minutes.", "Of these, the runs added for the analysis of the Fermi level (methods run: r²SCAN) used 6.3 vCPU-minutes.", "A calculation may also rest on runs that weren't added for it."]}}